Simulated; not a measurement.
{"formula": "Tl3YBi2Se6", "space_group": "C2/m", "property": "refractive index and optical absorption", "method": {"name": "r²SCAN with spin–orbit coupling, by independent particles, with the shift that would give HSE06's gap without the coupling, and without excitons, local fields or phonons", "program": "dft", "known_error": "In our tests it missed 15 measured gaps of compounds of Tl, Pb or Bi by 0.4 eV on average, mostly too low, and eight refractive indices were 4% too high."}, "notes": ["Each transition is smeared by 0.1 eV, which limits how well an onset is placed.", "The remaining notes are on the crystal's structure and ground state.", "The ground state's two gaps alone don't show whether spin–orbit coupling has inverted the bands.", "Without spin–orbit coupling, the gap in r²SCAN+rVV10 of a compound of Pb, Bi or Po can be far wider than the real one, as it is in PbTe and Bi₂Te₃.", "With spin–orbit coupling a gap in r²SCAN+rVV10 is usually too narrow, unless the bands are inverted, so it needn't be nearer the real one than the gap without."], "structure": {"cell": {"a": 7.307, "b": 12.654, "c": 7.97, "beta": 107.79}, "sites": [["Tl", "2a", 0, 0, 0], ["Tl", "4g", 0, 0.3326, 0], ["Y", "2d", 0, 0.5, 0.5], ["Bi", "4h", 0, 0.1665, 0.5], ["Se", "4i", 0.2448, 0, 0.7134], ["Se", "8j", 0.2343, 0.3368, 0.7135]], "relaxed_in": "r²SCAN+rVV10", "starting_structure": "a calculated one from the Alexandria database"}, "values": {"refractive_index_at_long_wavelengths": 3.75, "electronic_permittivity": 14.0, "refractive_index_at_589_nm": 4.68, "refractive_index_at_589_nm_by_polarisation": {"at 30° from c": 4.48, "along b": 4.68, "at 12° from a": 4.88}, "birefringence_at_long_wavelengths": 0.117, "birefringence_at_589_nm": 0.393, "abbe_number": null, "onset_of_direct_absorption_at_1_per_μm_eV": 1.26, "onset_above_band_gap_eV": 0.47, "onset_of_direct_absorption_at_10_per_μm_eV": 1.61, "direct_absorption_at_589_nm_per_μm": 36, "efficiency_of_an_ideal_solar_cell_0.5_μm_thick_by_direct_absorption_percent": 17.3}, "ground_state": {"method": "r²SCAN+rVV10", "program": "dft", "energy_above_hull_meV_per_atom": 2, "magnetic_order": "none"}, "notes_on_the_results": {"notes": ["Every transition is moved up by 0.19 eV, which without the coupling would make the least direct gap 1.62 eV, as in HSE06. The coupling narrows r²SCAN's least direct gap by 0.44 eV, to 0.99 eV, which the shift makes 1.18 eV. It narrows r²SCAN's band gap by 0.43 eV, and the same change turns the 1.21 eV in HSE06 into 0.79 eV.", "The polarisations' onsets lie close together: their spread, from where one reaches 1 per μm to where all do, is 0.03 eV.", "Up to 8 eV, the mean ε₂, smoothed by 0.1 eV, has a peak of 18 at 2.7 eV.", "Light of 589 nm lies above the direct gap, so the index there is the real part of a complex one, which we haven't tested and which can change fast with the wavelength. The mean index doesn't rise from 656 nm to 486, where it is 4.77 and 4.09, so it has no Abbe number.", "Sunlight (AM1.5G) offers 55.4 mA/cm² above the band gap of 0.79 eV, of which a film 500 nm thick on a mirror, with no reflection at its front, absorbs 38.1 by direct transitions. With only the radiative loss of a perfect absorber with that gap, a film's efficiency would be 17.3%. With so indirect a gap a real film also absorbs with a phonon's help, as silicon does, and could be far more efficient.", "Without the coupling, by the same functional and shift, absorption would reach 1 per μm at 1.83 eV, which is 0.62 eV above its band gap of 1.21 eV; the spread between polarisations would be 0.11 eV; at 589 nm the absorption would be 7.8 per μm and the index 4.54; a film's efficiency would be 16.1%."]}, "run_times": {"this_property": ["r²SCAN single point, 2 runs (12 atoms): 12 s (24 k-points) and 35 s (5×5×5 k-mesh) on 4 vCPUs (Intel Xeon).", "r²SCAN single point with band energies (12 atoms, 24 k-points, bands at 70 k-points): 6 s on 16 vCPUs (AMD EPYC).", "r²SCAN single point with band energies (12 atoms, 24 k-points, bands at 43 k-points): 34 s on 4 vCPUs (Intel Xeon).", "HSE06 single point with band energies (12 atoms, 45 k-points, bands at 6 k-points): 39 s on 16 vCPUs (Intel Xeon).", "r²SCAN+SOC single point with band energies (12 atoms, 24 k-points, with a search for the band edges over many further k-points): 25 s on 16 vCPUs (Intel Xeon).", "r²SCAN+SOC single point with independent-particle optics (12 atoms, 100 k-points, 800-point k-mesh for the optics, 310 bands): 20 min on 16 vCPUs (Intel Xeon).", "r²SCAN single point with independent-particle optics (12 atoms, 100 k-points, 800-point k-mesh for the optics, 155 bands): 38 s on 16 vCPUs (AMD EPYC).", "r²SCAN single point with independent-particle optics (12 atoms, 48 k-points, 155 bands, k·p interpolation between the k-points): 2.3 min on 4 vCPUs (Intel Xeon).", "Together these used 6.1 vCPU-hours."]}}